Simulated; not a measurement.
{"formula": "Cs2Si(OH)6", "space_group": "R-3", "property": "refractive index and optical absorption", "method": {"name": "r²SCAN by independent particles, moved to HSE06's gap, without excitons, local fields, phonons or spin–orbit coupling", "program": "dft", "known_error": "In our tests on 54 crystals with direct gaps over 1.2 eV, it missed the refractive index measured below the gap by 3% on average, while Abbe numbers were about a quarter too high, and absorption near the edge was often only half the measured."}, "notes": ["The onsets share the error of HSE06's gap. In our tests on 19 crystals other than halides to which it gave over 6 eV, HSE06 missed the measured gap, mostly an edge of absorption, by 0.65 eV on average, and was usually too narrow.", "The remaining notes are on the crystal's structure and ground state.", "The gap in r²SCAN is typically 20 to 30% too narrow, by our tests."], "structure": {"cell": {"a": 6.959, "c": 13.458}, "sites": [["Cs", "6c", 0, 0, 0.2944], ["Si", "3a", 0, 0, 0], ["O", "18f", 0.0944, 0.4961, 0.7431], ["H", "18f", 0.066, 0.5937, 0.7833]], "relaxed_in": "r²SCAN", "starting_structure": "a guess, made by putting other elements into a structure that a learned potential had relaxed, and scaling its cell"}, "values": {"refractive_index_at_long_wavelengths": 1.57, "electronic_permittivity": 2.46, "refractive_index_at_589_nm": 1.58, "refractive_index_at_589_nm_by_polarisation": {"across c": 1.58, "along c": 1.59}, "birefringence_at_long_wavelengths": 0.007, "birefringence_at_589_nm": 0.008, "abbe_number": 68, "onset_of_direct_absorption_at_1_per_μm_eV": 6.31, "onset_above_band_gap_eV": 0.24, "onset_of_direct_absorption_at_10_per_μm_eV": 7.35, "direct_absorption_at_589_nm_per_μm": 0, "efficiency_of_an_ideal_solar_cell_0.5_μm_thick_by_direct_absorption_percent": 0.0}, "ground_state": {"method": "r²SCAN", "program": "dft", "energy_above_hull_meV_per_atom": 75, "magnetic_order": "none"}, "notes_on_the_results": {"notes": ["Every transition is moved up by 1.12 eV, which makes the least direct gap 6.14 eV, as in HSE06. The band gap in HSE06 is 6.07 eV, and without phonons nothing is absorbed between the two.", "The transition across r²SCAN's least direct gap, at Γ, is forbidden or nearly so: its Kane energy 2|p|²/m is under 0.01 eV. The first transition at that point whose mean Kane energy is 1 eV or more lies 0.13 eV higher.", "Some polarisation reaches 1 per μm at 6.27 eV, and at 6.37 eV all of them do, a spread of 0.10 eV. By axis, it is first reached at 6.37 eV across c and 6.27 eV along c.", "Up to 13 eV, the mean ε₂, smoothed by 0.1 eV, has peaks of 0.49 at 7.4 eV, 1.3 at 8.3 eV, 1.6 at 9.9 eV and 1.4 at 11.9 eV."]}, "run_times": {"this_property": ["HSE06 single point with band energies (15 atoms, 3×3×3 k-mesh, bands at 3 k-points): 12 s on 16 vCPUs (Intel Xeon).", "r²SCAN single point with independent-particle optics (15 atoms, 80 k-points, 75 bands, k·p interpolation between the k-points): 25 s on 4 vCPUs (Intel Xeon).", "r²SCAN single point with independent-particle optics (15 atoms, 80 k-points, 1 k-point for the optics, 28 empty bands): 10 s on 4 vCPUs (Intel Xeon).", "Together these used 5.5 vCPU-minutes."]}}